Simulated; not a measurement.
{"formula": "V8WMo4", "space_group": "Cm", "property": "orbital make-up of the electronic states", "method": {"name": "r²SCAN, with Löwdin's projections of the states", "program": "our DFT code", "known_error": "In our tests on 61 crystals, our DFT code and VASP agreed within 0.05 eV on a centre and 1 point on a share nine times in ten, but another choice of orbitals often changes a share by 10 to 60% of itself, and typically moves a centre by 0.1 eV, or by 0.3 for an early metal's d and 0.7 for a metal's p."}, "notes": ["Our DFT code projects the states on free atoms' orbitals, made orthogonal by Löwdin's method, and our own script averages over energy, so counts and shares are approximate.", "A shell's centre is the mean energy of the middle 80% of its filled states, over all its element's atoms, and its marks are the means around their 10% and 90% points. Its count includes its share of the bonds, so a formally empty shell has one too.", "Energies are from the Fermi level, and states are counted down to −17 eV. A shell may have gaps between its marks, so its centre is a mean and needn't be a level. Weight in a distant band can pull a mark far out, and the centre too.", "Densities of states are of both spins, and are converged to about 5%, except beside narrow peaks and in dips. Those at the Fermi level are averaged over about 0.1 eV, so beside a steep edge they take in its tail.", "The rest of the states lies in shells that aren't named, such as most elements' outer s, or in no orbital, as between the atoms. Most metals' empty p shells aren't projected on, so their neighbours' counts and shares take in part of that weight.", "These states are calculated without spin–orbit coupling, which would split W 5d."], "values": {"filled_shells": {"V 3d": {"electrons_per_atom": 3.9, "centre_eV": -1.47, "lower_mark_eV": -3.3, "upper_mark_eV": -0.3}, "W 5d": {"electrons_per_atom": 5.0, "centre_eV": -2.49, "lower_mark_eV": -4.3, "upper_mark_eV": -0.7}, "Mo 4d": {"electrons_per_atom": 5.4, "centre_eV": -2.46, "lower_mark_eV": -4.1, "upper_mark_eV": -0.8}}, "states_at_the_fermi_level_per_eV_per_atom": 0.92, "mean_states_per_eV_per_atom_in_ranges_from_the_fermi_level": {"−1.5 to 0 eV": 1.38, "−0.3 to 0 eV": 1.1, "0 to 0.3 eV": 0.79, "0 to 1.5 eV": 0.75}, "shares_at_the_fermi_level_percent": {"V 3d": 68, "Mo 4d": 14, "W 5d": 3, "the rest": 14}, "states_at_the_fermi_level_per_eV_per_atom_of_its_element": {"V 3d": 1.03, "W 5d": 0.41, "Mo 4d": 0.43}}, "structure": {"cell": {"a": 32.282, "b": 4.36, "c": 2.637, "beta": 94.17}, "sites": [["V", "2a", 0, 0, 0], ["V", "2a", 0.0736, 0, 0.4167], ["V", "2a", 0.2302, 0, 0.1282], ["V", "2a", 0.3819, 0, 0.9041], ["V", "2a", 0.5358, 0, 0.6695], ["V", "2a", 0.6932, 0, 0.6155], ["V", "2a", 0.7687, 0, 0.8236], ["V", "2a", 0.8438, 0, 0.222], ["W", "2a", 0.9207, 0, 0.6011], ["Mo", "2a", 0.154, 0, 0.2963], ["Mo", "2a", 0.3063, 0, 0.5266], ["Mo", "2a", 0.4609, 0, 0.3043], ["Mo", "2a", 0.6129, 0, 0.9712]], "relaxed_in": "r²SCAN", "starting_structure": "a calculated one from the Alexandria database"}, "ground_state": {"method": "r²SCAN", "program": "our DFT code", "energy_above_hull_meV_per_atom": 76, "magnetic_order": "none"}, "notes_on_the_results": {"notes": ["Within 1.5 eV of the Fermi level the density of states, per eV and atom and averaged over about 0.1 eV, is highest (1.57) at −0.65 eV. Within 1.5 eV of the Fermi level it is lowest (0.58) at +0.40 eV."]}, "run_times": {"this_property": ["Our DFT code, r²SCAN single point with density of states (13 atoms, 832 k-points, 5,625-point k-mesh for the density of states): 4.4 min on 16 vCPUs (AMD EPYC)."]}}